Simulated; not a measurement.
{"series": "Crystals in Fm-3m with 1 C and 1 X in the primitive cell: Hall coefficients", "what_changes": "the element X, and at times its site or the structure's type", "about": "These values are gathered from the members' own records, and the series may have further members that aren't given here. A pair of members is compared in the methods that have both. The methods disagree on it if two put it in opposite orders, each by more than any stated margin, and it's otherwise too close to tell if one is within that margin. Signs are counted likewise. A percentage is null where the mean size is within the margin. Agreement between methods doesn't show that they're right.", "quantities": [{"quantity": "the mean weak-field Hall coefficient at 295 K, for equal mean free paths, in 1e-10 m³/C", "methods_and_checks": ["Plane-wave PAW DFT, on perfect crystals at zero pressure, some of which may really be disordered, or stable only at another pressure or temperature. The main method is r²SCAN. Every method takes the main one's 0 K lattice. The transport is semiclassical, and the scattering isn't calculated: all states are assumed to have equal paths. The mean is a third of the Hall tensor's trace, and is negative for electrons. Our Hall coefficients missed their lab check, which was fixed beforehand for equal paths. In 15 nonmagnetic compounds at room temperature, two of them silicides and none an aluminide, the main method's differed from the measured ones by a median 59%, with one sign wrong, and 5 of 14 elements' signs were wrong too. For equal times the compounds' differed by 57%, with no sign wrong. With the phonons' own scattering they differed by 39%, with no sign wrong, in the 14 that gave a value. Most of the measurements are of films or were read off figures, and three doubtful ones were left out. Other studies of three of our worst misses, which we looked for only afterwards, differ from those used by up to tenfold and lie nearer to ours, so these figures may overstate our errors up to twofold."], "members": [{"member": "TiC (Fm-3m)", "note": "The mean Hall coefficient's sign depends on the scattering: r²SCAN's for equal paths is the opposite of that for the phonons' own scattering in r²SCAN, PBEsol and RPBE, and so may be wrong.", "r²SCAN": -4.26, "PBEsol": -4.77, "LAK": -3.81, "HSE06": -3.65}, {"member": "ZrC (Fm-3m)", "note": "The mean Hall coefficient's sign depends on the scattering: r²SCAN's for equal paths is the opposite of that for the phonons' own scattering in r²SCAN, PBEsol and RPBE, and so may be wrong.", "r²SCAN": -6.96, "PBEsol": -4.08, "LAK": -7.13, "HSE06": -6.96, "r²SCAN with spin–orbit coupling": -7.96}, {"member": "NbC (Fm-3m)", "r²SCAN": -0.91, "PBEsol": -0.873, "LAK": -0.933, "HSE06": -0.939, "r²SCAN with spin–orbit coupling": -0.914}, {"member": "HfC (Fm-3m)", "note": "The mean Hall coefficient's sign depends on the scattering: r²SCAN's for equal paths is the opposite of that for the phonons' own scattering in r²SCAN, PBEsol and RPBE, and so may be wrong. In r²SCAN its bands' parts of the mean Hall coefficient for equal paths nearly cancel, so unequal scattering could change even its sign.", "r²SCAN": -4.93, "PBEsol": -5.35, "LAK": -4.59, "HSE06": -4.91, "r²SCAN with spin–orbit coupling": -6.37}, {"member": "TaC (Fm-3m)", "r²SCAN": -0.961, "PBEsol": -0.941, "LAK": -0.981, "HSE06": -0.978, "r²SCAN with spin–orbit coupling": -0.966}], "agreement": {"margin": 0.05, "all methods": {"on_each_member's_sign": {"agree": 5, "disagree": 0}, "on_each_pair's_order": {"agree": 7, "disagree": 2, "too_close_to_tell": 1}}, "PBEsol against r²SCAN": {"on_each_member's_sign": {"agree": 5, "disagree": 0}, "on_each_pair's_order": {"agree": 8, "disagree": 2}, "mean_difference": 0.401, "mean_absolute_difference_as_percent_of_the_mean_size": 21.5, "mean_absolute_difference_in_changes_between_members_as_percent_of_their_mean_size": 45.0}, "LAK against r²SCAN": {"on_each_member's_sign": {"agree": 5, "disagree": 0}, "on_each_pair's_order": {"agree": 9, "disagree": 0, "too_close_to_tell": 1}, "mean_difference": 0.115, "mean_absolute_difference_as_percent_of_the_mean_size": 5.6, "mean_absolute_difference_in_changes_between_members_as_percent_of_their_mean_size": 10.0}, "HSE06 against r²SCAN": {"on_each_member's_sign": {"agree": 5, "disagree": 0}, "on_each_pair's_order": {"agree": 9, "disagree": 0, "too_close_to_tell": 1}, "mean_difference": 0.117, "mean_absolute_difference_as_percent_of_the_mean_size": 3.8, "mean_absolute_difference_in_changes_between_members_as_percent_of_their_mean_size": 8.2}, "r²SCAN with spin–orbit coupling against r²SCAN": {"on_each_member's_sign": {"agree": 4, "disagree": 0}, "on_each_pair's_order": {"agree": 6, "disagree": 0}, "mean_difference": -0.612, "mean_absolute_difference_as_percent_of_the_mean_size": 17.8, "mean_absolute_difference_in_changes_between_members_as_percent_of_their_mean_size": 24.0}}}, {"quantity": "the mean weak-field Hall coefficient at 295 K, for equal relaxation times, in 1e-10 m³/C", "methods_and_checks": ["Plane-wave PAW DFT, on perfect crystals at zero pressure, some of which may really be disordered, or stable only at another pressure or temperature. The main method is r²SCAN. Every method takes the main one's 0 K lattice. The transport is semiclassical, and the scattering isn't calculated: all states are assumed to have equal times. The mean is a third of the Hall tensor's trace, and is negative for electrons. Our Hall coefficients missed their lab check, which was fixed beforehand for equal paths. In 15 nonmagnetic compounds at room temperature, two of them silicides and none an aluminide, the main method's differed from the measured ones by a median 59%, with one sign wrong, and 5 of 14 elements' signs were wrong too. For equal times the compounds' differed by 57%, with no sign wrong. With the phonons' own scattering they differed by 39%, with no sign wrong, in the 14 that gave a value. Most of the measurements are of films or were read off figures, and three doubtful ones were left out. Other studies of three of our worst misses, which we looked for only afterwards, differ from those used by up to tenfold and lie nearer to ours, so these figures may overstate our errors up to twofold."], "members": [{"member": "TiC (Fm-3m)", "note": "The mean Hall coefficient's sign depends on the scattering: r²SCAN's for equal paths is the opposite of that for the phonons' own scattering in r²SCAN, PBEsol and RPBE, and so may be wrong.", "r²SCAN": -0.921, "PBEsol": -0.945, "LAK": -1.16, "HSE06": -1.56}, {"member": "ZrC (Fm-3m)", "note": "The mean Hall coefficient's sign depends on the scattering: r²SCAN's for equal paths is the opposite of that for the phonons' own scattering in r²SCAN, PBEsol and RPBE, and so may be wrong.", "r²SCAN": -1.14, "PBEsol": -0.203, "LAK": -1.87, "HSE06": -2.82, "r²SCAN with spin–orbit coupling": -1.15}, {"member": "NbC (Fm-3m)", "r²SCAN": -0.925, "PBEsol": -0.869, "LAK": -0.962, "HSE06": -0.968, "r²SCAN with spin–orbit coupling": -0.935}, {"member": "HfC (Fm-3m)", "note": "The mean Hall coefficient's sign depends on the scattering: r²SCAN's for equal paths is the opposite of that for the phonons' own scattering in r²SCAN, PBEsol and RPBE, and so may be wrong. In r²SCAN its bands' parts of the mean Hall coefficient for equal paths nearly cancel, so unequal scattering could change even its sign.", "r²SCAN": -1.56, "PBEsol": -0.635, "LAK": -2.55, "HSE06": -3.1, "r²SCAN with spin–orbit coupling": -0.497}, {"member": "TaC (Fm-3m)", "r²SCAN": -1.03, "PBEsol": -1.01, "LAK": -1.06, "HSE06": -1.05, "r²SCAN with spin–orbit coupling": -1.05}], "agreement": {"margin": 0.05, "all methods": {"on_each_member's_sign": {"agree": 5, "disagree": 0}, "on_each_pair's_order": {"agree": 1, "disagree": 8, "too_close_to_tell": 1}}, "PBEsol against r²SCAN": {"on_each_member's_sign": {"agree": 5, "disagree": 0}, "on_each_pair's_order": {"agree": 3, "disagree": 6, "too_close_to_tell": 1}, "mean_difference": 0.383, "mean_absolute_difference_as_percent_of_the_mean_size": 35.2, "mean_absolute_difference_in_changes_between_members_as_percent_of_their_mean_size": 189.4}, "LAK against r²SCAN": {"on_each_member's_sign": {"agree": 5, "disagree": 0}, "on_each_pair's_order": {"agree": 8, "disagree": 1, "too_close_to_tell": 1}, "mean_difference": -0.405, "mean_absolute_difference_as_percent_of_the_mean_size": 36.3, "mean_absolute_difference_in_changes_between_members_as_percent_of_their_mean_size": 175.0}, "HSE06 against r²SCAN": {"on_each_member's_sign": {"agree": 5, "disagree": 0}, "on_each_pair's_order": {"agree": 8, "disagree": 1, "too_close_to_tell": 1}, "mean_difference": -0.784, "mean_absolute_difference_as_percent_of_the_mean_size": 70.3, "mean_absolute_difference_in_changes_between_members_as_percent_of_their_mean_size": 322.6}, "r²SCAN with spin–orbit coupling against r²SCAN": {"on_each_member's_sign": {"agree": 4, "disagree": 0}, "on_each_pair's_order": {"agree": 3, "disagree": 3}, "mean_difference": 0.256, "mean_absolute_difference_as_percent_of_the_mean_size": 23.7, "mean_absolute_difference_in_changes_between_members_as_percent_of_their_mean_size": 161.2}}}, {"quantity": "the mean weak-field Hall coefficient at 295 K, for the phonons' own scattering, in 1e-10 m³/C", "methods_and_checks": ["Plane-wave PAW DFT, on perfect crystals at zero pressure, some of which may really be disordered, or stable only at another pressure or temperature. The main method is r²SCAN. The linearised Boltzmann equation was solved at 295 K, at each functional's own 0 K lattice and without spin–orbit coupling, with harmonic phonons and their couplings from density-functional perturbation theory. It leaves out thermal expansion, anharmonicity, defects and all other scattering. The mean is a third of the Hall tensor's trace, and is negative for electrons. Our Hall coefficients missed their lab check, which was fixed beforehand for equal paths. In 15 nonmagnetic compounds at room temperature, two of them silicides and none an aluminide, the main method's differed from the measured ones by a median 59%, with one sign wrong, and 5 of 14 elements' signs were wrong too. For equal times the compounds' differed by 57%, with no sign wrong. With the phonons' own scattering they differed by 39%, with no sign wrong, in the 14 that gave a value. Most of the measurements are of films or were read off figures, and three doubtful ones were left out. Other studies of three of our worst misses, which we looked for only afterwards, differ from those used by up to tenfold and lie nearer to ours, so these figures may overstate our errors up to twofold."], "members": [{"member": "TiC (Fm-3m)", "note": "In PBEsol the program puts the Hall tensor's numerical error at over 5%.", "r²SCAN": 0.791, "PBEsol": 0.408, "RPBE": 0.663}, {"member": "ZrC (Fm-3m)", "r²SCAN": 3.12, "PBEsol": 4.47, "RPBE": 3.56}, {"member": "NbC (Fm-3m)", "r²SCAN": -0.602, "PBEsol": -0.545, "RPBE": -0.539}, {"member": "HfC (Fm-3m)", "r²SCAN": 2.53, "PBEsol": 3.22, "RPBE": 2.88}, {"member": "TaC (Fm-3m)", "note": "In r²SCAN, PBEsol and RPBE the program warned that its phonons hadn't converged with their meshes.", "r²SCAN": -1.07, "PBEsol": -0.984, "RPBE": -1.05}], "agreement": {"margin": 0.05, "all methods": {"on_each_member's_sign": {"agree": 5, "disagree": 0}, "on_each_pair's_order": {"agree": 10, "disagree": 0}}, "PBEsol against r²SCAN": {"on_each_member's_sign": {"agree": 5, "disagree": 0}, "on_each_pair's_order": {"agree": 10, "disagree": 0}, "mean_difference": 0.36, "mean_absolute_difference_as_percent_of_the_mean_size": 31.6, "mean_absolute_difference_in_changes_between_members_as_percent_of_their_mean_size": 35.6}, "RPBE against r²SCAN": {"on_each_member's_sign": {"agree": 5, "disagree": 0}, "on_each_pair's_order": {"agree": 10, "disagree": 0}, "mean_difference": 0.149, "mean_absolute_difference_as_percent_of_the_mean_size": 12.3, "mean_absolute_difference_in_changes_between_members_as_percent_of_their_mean_size": 12.7}}}, {"quantity": "the transverse magnetoresistance at 295 K, in 10 T and for a path of 10 nm, in %", "methods_and_checks": ["Plane-wave PAW DFT, on perfect crystals at zero pressure, some of which may really be disordered, or stable only at another pressure or temperature. The main method is r²SCAN. Every method takes the main one's 0 K lattice. The transport is semiclassical, and the scattering isn't calculated: all states are assumed to have equal paths. It's a mean over three axes at right angles, and has no lab check."], "members": [{"member": "TiC (Fm-3m)", "r²SCAN": 1.1, "PBEsol": 1.3, "LAK": 1.0, "HSE06": 1.0}, {"member": "ZrC (Fm-3m)", "r²SCAN": 1.8, "PBEsol": 1.9, "LAK": 1.6, "HSE06": 1.4, "r²SCAN with spin–orbit coupling": 1.6}, {"member": "NbC (Fm-3m)", "r²SCAN": 0.27, "PBEsol": 0.28, "LAK": 0.25, "HSE06": 0.25, "r²SCAN with spin–orbit coupling": 0.26}, {"member": "HfC (Fm-3m)", "r²SCAN": 1.3, "PBEsol": 1.7, "LAK": 1.2, "HSE06": 1.2, "r²SCAN with spin–orbit coupling": 1.4}, {"member": "TaC (Fm-3m)", "r²SCAN": 0.24, "PBEsol": 0.26, "LAK": 0.24, "HSE06": 0.23, "r²SCAN with spin–orbit coupling": 0.23}], "agreement": {"margin": 0.01, "all methods": {"on_each_member's_sign": {"agree": 5, "disagree": 0}, "on_each_pair's_order": {"agree": 9, "disagree": 0, "too_close_to_tell": 1}}, "PBEsol against r²SCAN": {"on_each_member's_sign": {"agree": 5, "disagree": 0}, "on_each_pair's_order": {"agree": 10, "disagree": 0}, "mean_difference": 0.146, "mean_absolute_difference_as_percent_of_the_mean_size": 15.5, "mean_absolute_difference_in_changes_between_members_as_percent_of_their_mean_size": 23.1}, "LAK against r²SCAN": {"on_each_member's_sign": {"agree": 5, "disagree": 0}, "on_each_pair's_order": {"agree": 9, "disagree": 0, "too_close_to_tell": 1}, "mean_difference": -0.084, "mean_absolute_difference_as_percent_of_the_mean_size": 8.9, "mean_absolute_difference_in_changes_between_members_as_percent_of_their_mean_size": 11.6}, "HSE06 against r²SCAN": {"on_each_member's_sign": {"agree": 5, "disagree": 0}, "on_each_pair's_order": {"agree": 10, "disagree": 0}, "mean_difference": -0.126, "mean_absolute_difference_as_percent_of_the_mean_size": 13.4, "mean_absolute_difference_in_changes_between_members_as_percent_of_their_mean_size": 20.7}, "r²SCAN with spin–orbit coupling against r²SCAN": {"on_each_member's_sign": {"agree": 4, "disagree": 0}, "on_each_pair's_order": {"agree": 6, "disagree": 0}, "mean_difference": -0.03, "mean_absolute_difference_as_percent_of_the_mean_size": 8.9, "mean_absolute_difference_in_changes_between_members_as_percent_of_their_mean_size": 15.8}}}]}